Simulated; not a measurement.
{"material": "GeH on In₂Se₃-tet", "family": "stacked monolayers of unlike semiconductors", "design": {"first": "In2Se3-tet", "second": "GeH"}, "what": "The band offsets of one monolayer on another. The barrier for an electron is the second sheet's conduction edge less the first's, and for a hole the first's valence edge less the second's. Where a sheet's two faces are of different elements, the one named last faces the other sheet. A polar sheet's free structure may be given either way up. No sheet's stability was tested. Structures are Cartesian, in Å.", "method": "Each free sheet is relaxed in r²SCAN+rVV10 within its structure type, after a rough relaxation in PBEsol. Its band edges against the vacuum are HSE06's, with r²SCAN's shift by spin–orbit coupling. A slightly strained common cell, relaxed in r²SCAN+rVV10, adds the dipole that joining makes. It stands for a twisted or incommensurate stack, on which the spacing and binding depend. The sheets' mixing of states and screening of each other are left out, as are excitons, and an alloy is one ordered cell. All is in VASP, without spin polarisation.", "check_against_measurements": {"summary": "No barrier for electrons was scored against a measurement in this family. Five between dichalcogenides of Mo, W or Pt were missed by 0.07 eV on average (Baranowski 2017, Li 2021, Catanzaro 2023, Zhao 2024, Zhang 2025). The one that was found for another sheet, from MoS₂ into BN, is converted from two measurements for holes that disagree (Xing 2020, Huberich 2026), and the calculation is 1.3 eV under their mean. The barrier for holes failed its check, mostly through doubtful measurements that it missed by up to 2.8 eV, as from WSe₂ into SnS₂ (Zribi 2019). It was 0.4 to 0.5 eV too small into BN from three dichalcogenides (Ulstrup 2019, Sushko 2020, Magorrian 2022), and 0.4 too large from MoSe₂ into PbI₂ (Xiao 2020). From WS₂ into GaS it is 0.97 eV, against 0.58 for stoichiometric GaS and 0.92 for a sulphur-poor film (Lu 2021). The least change below is a guess from those misses. No binding energy was checked.", "properties": {"barrier for electrons": {"bar": "unchecked", "least_change_taken_as_resolved": "0.6 eV"}}, "failed": {"barrier for holes": "an error in a change of 1.12 eV, against a bar of 0.35 and 1.07 for predicting no change, mostly through three doubtful measurements among nine"}}, "caution": "Some of these results are doubtful; see the notes after them.", "first": {"name": "In2Se3-tet", "formula": "In2Se3", "structure_type": "the polar α form, whose octahedral In is nearer the other sheet for oct, and whose tetrahedral In for tet", "edges_against_the_facing_vacuum_eV": {"r2SCAN": {"valence": -5.31, "conduction": -4.104}, "HSE06": {"valence": -5.556, "conduction": -3.999}, "HSE06_with_spin_orbit_shift": {"valence": -5.501, "conduction": -3.997}}, "edges_in_this_cell's_zone": ["Γ", "Γ"], "gap_eV": 1.504, "least_direct_gap_eV": 1.504, "vacuum_rise_from_far_to_facing_side_eV": -1.433, "before_relaxing": {"symbols": ["Se", "In", "Se", "In", "Se"], "cell": [[4.0348, 0.0, 0.0], [-2.0174, 3.494239, 0.0], [0.0, 0.0, 20.217328]], "positions": [[0.0, 0.0, 7.0], [0.0, 2.329493, 8.199109], [0.0, 2.329493, 10.819109], [2.0174, 1.164746, 12.018218], [0.0, 0.0, 13.217328]]}, "relaxed": {"symbols": ["Se", "In", "Se", "In", "Se"], "cell": [[4.032916, 0.0, 0.0], [-2.016458, 3.492607, 0.0], [0.0, 0.0, 20.744168]], "positions": [[0.0, 0.0, 7.0], [-0.0, 2.328405, 8.237844], [-0.0, 2.328405, 10.748834], [2.016458, 1.164202, 12.42927], [0.0, 0.0, 13.744168]]}}, "second": {"name": "GeH", "formula": "GeH", "structure_type": "a honeycomb capped on both sides", "edges_against_the_facing_vacuum_eV": {"r2SCAN": {"valence": -5.007, "conduction": -3.434}, "HSE06": {"valence": -5.224, "conduction": -3.176}, "HSE06_with_spin_orbit_shift": {"valence": -5.13, "conduction": -3.178}}, "edges_in_this_cell's_zone": ["Γ", "Γ"], "gap_eV": 1.952, "least_direct_gap_eV": 1.952, "vacuum_rise_from_far_to_facing_side_eV": -0.0, "before_relaxing": {"symbols": ["H", "Ge", "Ge", "H"], "cell": [[4.008, 0.0, 0.0], [-2.004, 3.47103, 0.0], [0.0, 0.0, 17.656641]], "positions": [[0.0, 0.0, 7.0], [0.0, 0.0, 8.51], [-0.0, 2.31402, 9.146641], [-0.0, 2.31402, 10.656641]]}, "relaxed": {"symbols": ["H", "Ge", "Ge", "H"], "cell": [[3.999243, 0.0, 0.0], [-1.999622, 3.463446, 0.0], [0.0, 0.0, 17.814581]], "positions": [[0.0, 0.0, 7.0], [0.0, 0.0, 8.537005], [0.0, 2.308964, 9.277576], [0.0, 2.308964, 10.814581]]}}, "alignment": "type II, with electrons in In₂Se₃-tet and holes in GeH, 1.12 eV apart", "barriers_from_first_into_second_eV": {"electron": 0.829, "hole": -0.381}, "stack": {"principal_strains": [[-0.0042, -0.0042], [0.0042, 0.0042]], "spacing_A": 2.717, "rigid_binding_meV_per_A2": 7.98, "rise_of_second_sheet_by_the_dipole_eV": 0.01, "before_relaxing": {"symbols": ["Se", "In", "Se", "In", "Se", "Se", "In", "Se", "In", "Se", "Se", "In", "Se", "In", "Se", "Se", "In", "Se", "In", "Se", "Se", "In", "Se", "In", "Se", "Se", "In", "Se", "In", "Se", "Se", "In", "Se", "In", "Se", "H", "Ge", "Ge", "H", "H", "Ge", "Ge", "H", "H", "Ge", "Ge", "H", "H", "Ge", "Ge", "H", "H", "Ge", "Ge", "H", "H", "Ge", "Ge", "H", "H", "Ge", "Ge", "H"], "cell": [[10.62564, 0.0, 0.0], [-5.31282, 9.202075, 0.0], [0.0, 0.0, 27.276749]], "positions": [[6.830768, 1.314582, 13.744168], [4.553845, 0.876388, 12.506324], [4.553845, 0.876388, 9.995334], [5.31282, 3.067358, 8.314898], [6.830768, 1.314582, 7.0], [6.071794, 5.258329, 13.744168], [3.794871, 4.820135, 12.506324], [3.794871, 4.820135, 9.995334], [4.553845, 7.011105, 8.314898], [6.071794, 5.258329, 7.0], [3.035897, 2.629164, 13.744168], [0.758974, 2.19097, 12.506324], [0.758974, 2.19097, 9.995334], [1.517949, 4.381941, 8.314898], [3.035897, 2.629164, 7.0], [0.0, 0.0, 13.744168], [3.035896, 8.763881, 12.506324], [3.035896, 8.763881, 9.995334], [9.107691, 1.752776, 8.314898], [0.0, 0.0, 7.0], [2.276922, 6.572911, 13.744168], [-1e-06, 6.134717, 12.506324], [-1e-06, 6.134717, 9.995334], [0.758974, 8.325687, 8.314898], [2.276922, 6.572911, 7.0], [-0.758974, 3.943747, 13.744168], [7.589742, 3.505552, 12.506324], [7.589742, 3.505552, 9.995334], [-2.276923, 5.696523, 8.314898], [-0.758974, 3.943747, 7.0], [-1.517949, 7.887493, 13.744168], [-3.794872, 7.449299, 12.506324], [-3.794872, 7.449299, 9.995334], [2.276923, 0.438194, 8.314898], [-1.517949, 7.887493, 7.0], [7.899742, 2.799164, 20.276749], [7.899742, 2.799164, 18.739744], [6.381794, 1.046388, 17.999173], [6.381794, 1.046388, 16.462168], [4.863845, 5.428329, 20.276749], [4.863845, 5.428329, 18.739744], [3.345897, 3.675553, 17.999173], [3.345897, 3.675553, 16.462168], [4.104871, 1.484582, 20.276749], [4.104871, 1.484582, 18.739744], [-2.725898, 8.933881, 17.999173], [-2.725898, 8.933881, 16.462168], [1.827948, 8.057493, 20.276749], [1.827948, 8.057493, 18.739744], [0.309999, 6.304717, 17.999173], [0.309999, 6.304717, 16.462168], [1.068974, 4.113747, 20.276749], [1.068974, 4.113747, 18.739744], [-0.448975, 2.360971, 17.999173], [-0.448975, 2.360971, 16.462168], [0.31, 0.17, 20.276749], [0.31, 0.17, 18.739744], [4.104871, 7.619299, 17.999173], [4.104871, 7.619299, 16.462168], [-1.966923, 6.742911, 20.276749], [-1.966923, 6.742911, 18.739744], [7.140768, 4.990135, 17.999173], [7.140768, 4.990135, 16.462168]]}, "relaxed": {"symbols": ["Se", "In", "Se", "In", "Se", "Se", "In", "Se", "In", "Se", "Se", "In", "Se", "In", "Se", "Se", "In", "Se", "In", "Se", "Se", "In", "Se", "In", "Se", "Se", "In", "Se", "In", "Se", "Se", "In", "Se", "In", "Se", "H", "Ge", "Ge", "H", "H", "Ge", "Ge", "H", "H", "Ge", "Ge", "H", "H", "Ge", "Ge", "H", "H", "Ge", "Ge", "H", "H", "Ge", "Ge", "H", "H", "Ge", "Ge", "H"], "cell": [[10.62564, 0.0, 0.0], [-5.31282, 9.202075, 0.0], [0.0, 0.0, 27.287077]], "positions": [[6.833804, 1.316901, 13.747641], [4.55274, 0.875681, 12.509669], [4.553978, 0.876252, 10.002152], [5.312773, 3.06761, 8.320084], [6.830799, 1.314824, 7.000249], [6.067122, 5.259217, 13.754614], [3.794276, 4.820997, 12.510291], [3.794297, 4.820032, 10.002346], [4.553627, 7.011329, 8.320084], [6.071651, 5.258673, 7.000195], [3.034867, 2.625182, 13.754341], [0.75816, 2.190531, 12.51093], [0.758522, 2.191311, 10.002694], [1.517913, 4.382503, 8.320574], [3.035856, 2.62932, 7.000177], [0.00075, 0.001177, 13.761957], [3.037383, 8.762835, 12.510509], [3.036233, 8.763788, 10.002543], [9.107794, 1.753068, 8.320125], [4e-05, 0.000205, 7.000177], [2.277057, 6.572727, 13.761095], [0.000111, 6.134965, 12.510938], [0.000242, 6.134981, 10.002481], [0.758832, 8.325711, 8.320186], [2.27693, 6.57324, 7.0], [-0.759544, 3.946757, 13.759277], [7.590665, 3.506948, 12.50954], [7.589759, 3.506441, 10.00202], [-2.276804, 5.696513, 8.320177], [-0.758951, 3.943922, 7.000023], [-1.51581, 7.885804, 13.759217], [-3.795042, 7.450423, 12.511303], [-3.794787, 7.449678, 10.003057], [2.276977, 0.438417, 8.320071], [-1.518121, 7.887667, 7.000113], [7.9003, 2.799163, 20.286951], [7.899752, 2.798029, 18.749581], [6.380432, 1.044896, 18.016478], [6.379253, 1.045079, 16.48047], [4.86441, 5.429157, 20.286773], [4.864524, 5.42759, 18.749276], [3.346536, 3.676407, 18.013746], [3.346963, 3.679296, 16.475742], [4.103788, 1.485044, 20.287077], [4.105108, 1.484187, 18.749787], [-2.726774, 8.933978, 18.011819], [-2.72762, 8.935617, 16.472023], [1.828184, 8.056714, 20.286662], [1.828013, 8.056947, 18.749075], [0.309441, 6.303857, 18.010952], [0.309083, 6.304688, 16.470598], [1.06854, 4.114024, 20.286219], [1.069322, 4.112988, 18.748416], [-0.448948, 2.358995, 18.01184], [-0.448567, 2.359173, 16.472136], [0.309748, 0.169923, 20.286622], [0.310185, 0.169207, 18.748975], [4.104925, 7.618243, 18.011231], [4.105066, 7.619056, 16.470921], [-1.966715, 6.743761, 20.286499], [-1.966775, 6.742318, 18.748806], [7.142466, 4.988735, 18.013752], [7.144193, 4.989559, 16.475646]]}}, "notes_on_the_results": {"warnings": ["One barrier is too near zero for this method to settle the type of alignment."]}, "run_times": ["r²SCAN+rVV10 relaxation of a free sheet in VASP, on 8×8 k-points, 2 runs (4 to 5 atoms): 182 to 721 s each on 16 vCPUs (AMD EPYC, Intel Xeon).", "r²SCAN and HSE06 bands of a free sheet in VASP, on 12×12 k-points, 2 runs (4 to 5 atoms): 106 to 525 s each on 16 vCPUs (AMD EPYC, Intel Xeon).", "r²SCAN bands of a free sheet with spin–orbit coupling in VASP, on 24×24 k-points, 2 runs (4 to 5 atoms): 219 to 746 s each on 16 vCPUs (AMD EPYC).", "r²SCAN+rVV10 search for the stack's spacing in VASP, on 2×2 k-points (63 atoms): 452 s on 60 vCPUs (Intel Xeon).", "r²SCAN+rVV10 relaxation of the stack in VASP, on 2×2 k-points (63 atoms): 552 s on 60 vCPUs (Intel Xeon).", "r²SCAN+rVV10 energy and dipole of the stack in VASP, on 2×2 k-points (63 atoms): 445 s on 60 vCPUs (Intel Xeon).", "r²SCAN+rVV10 energy and dipole of the stack's lower sheet in VASP, on 2×2 k-points (35 atoms): 156 s on 60 vCPUs (Intel Xeon).", "r²SCAN+rVV10 energy and dipole of the stack's upper sheet in VASP, on 2×2 k-points (28 atoms): 152 s on 60 vCPUs (Intel Xeon)."]}